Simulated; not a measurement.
{"formula": "AuRh2S4", "space_group": "Fd-3m", "property": "relaxed structure and formation energy", "method": {"name": "r²SCAN", "program": "dft", "known_error": "On compounds other than oxides and halides in our tests, it missed measured formation enthalpies by 0.06 eV per atom and volumes by 1.6% on average. Its competing phases and elements may have used any of our builds. Put on one zero, their energies agreed within 0.13 meV per atom in nine of ten, but about one magnetic run in fifty ended in another state."}, "notes": ["A learned potential took the relaxation's first steps, and DFT finished it. No distortion of lower symmetry was looked for, except any that an order of spins or orbitals brings, so the crystal may be unstable against one.", "The values with spin–orbit coupling rest on a further run, with no atom moved. All the others leave it out.", "The hull is built from a list of measured and predicted phases of these elements, in the same method. Most of those were relaxed by a learned potential and then loosely by DFT, which in a few left the potential's cell as it was.", "In our tests the cohesive energies of 22 transition metals missed by 0.4 eV per atom on average, and a compound carries its elements' errors in proportion.", "The states at the Fermi level are averaged over about 0.1 eV.", "The formation energy is relative to fcc Au, fcc Rh and orthorhombic S₈.", "Our list of phases has no other structure of this formula, so none was compared."], "structure": {"origin_choice": 2, "cell": {"a": 10.034}, "sites": [["Au", "8a", 0.125, 0.125, 0.125], ["Rh", "16d", 0.5, 0.5, 0.5], ["S", "32e", 0.2646, 0.2646, 0.2646]], "relaxed_in": "r²SCAN", "before_relaxation": {"source": "a guess, made by putting other elements into another crystal's structure, and relaxing or resizing it with learned potentials", "space_group": "Fd-3m", "origin_choice": 2, "cell": {"a": 10.033}, "sites": [["Au", "8a", 0.125, 0.125, 0.125], ["Rh", "16d", 0.5, 0.5, 0.5], ["S", "32e", 0.2648, 0.2648, 0.2648]]}}, "values": {"formation_energy_eV_per_atom": -0.462, "energy_above_hull_meV_per_atom": 70, "cohesive_energy_eV_per_atom": 4.19, "band_gap_eV": 0.0, "states_at_fermi_level_per_eV_per_atom": 0.77, "unenhanced_sommerfeld_coefficient_mJ_per_K2_per_mol_of_atoms": 1.81, "density_g_per_cm3": 6.98, "volume_Å3_per_atom": 18.04, "magnetic_order": "none", "formation_energy_with_spin_orbit_eV_per_atom": -0.467, "band_gap_with_spin_orbit_eV": 0.0, "states_at_fermi_level_with_spin_orbit_per_eV_per_atom": 0.76, "dimensions_of_bonding": 3, "is_polar": false, "nearest_neighbours_Å": {"Rh–S": 2.37, "Au–S": 2.43}, "neighbours": {"Au": "4 S at 2.43 Å [AuS₄ tetrahedron]", "Rh": "6 S at 2.37 Å [RhS₆ octahedron, angles 83 to 97°]", "S": "3 Rh at 2.37 Å and 1 Au at 2.43 Å"}, "shortest_distances_of_other_pairs_Å": {"Rh–Rh": 3.55}, "lowest_mixture_of_other_formulas": [{"formula": "AuRhS2", "space_group": "R-3m", "share_of_atoms": 0.571, "formation_energy_eV_per_atom": -0.504, "structure_is_from": "OQMD"}, {"formula": "RhS2", "space_group": "Pnma", "share_of_atoms": 0.429, "formation_energy_eV_per_atom": -0.568, "structure_is_by_analogy": true}], "energy_above_that_mixture_meV_per_atom": 70}, "notes_on_the_results": {"notes": ["Through its 4 S, Au shares corners with 12 Rh. Through its 6 S, Rh shares edges with 6 Rh, and corners with 6 Au.", "The relaxed crystal is itself among the listed phases, one built by analogy with a form of CuRh₂S₄.", "No lower state came from starting with parallel spins."]}, "run_times": {"relaxation_and_ground_state": ["The learned potential PET-MAD, first guess at the structure, which DFT may not use (14 atoms): 10 s on 4 vCPUs (AMD EPYC).", "r²SCAN single point, 5 runs (14 atoms): from 7 s (5×5×5 k-mesh, light settings) to 12 s (7×7×7 k-mesh) on 4 vCPUs (AMD EPYC), summing to 53 s.", "r²SCAN relaxation (14 atoms, 6×6×6 k-mesh, 4 steps): 7 s on 16 vCPUs (AMD EPYC).", "r²SCAN single point with band energies (14 atoms, 6×6×6 k-mesh, bands at 45 k-points): 21 s on 4 vCPUs (AMD EPYC).", "r²SCAN single point with density of states (14 atoms, 4×4×4 k-mesh, 8×8×8 k-mesh for the density of states): 16 s on 4 vCPUs (AMD EPYC).", "r²SCAN+SOC single point with density of states (14 atoms, 4×4×4 k-mesh, 8×8×8 k-mesh for the density of states): 13 s on 16 vCPUs (AMD EPYC).", "Together these used 12 vCPU-minutes."]}}